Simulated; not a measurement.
{"formula": "La2Pd3CuSb4", "space_group": "P-4m2", "property": "plasma frequency and Fermi velocity", "method": {"name": "r²SCAN", "program": "The DFT code and BoltzTraP2 26.3.1", "known_error": "In our tests on 28 metals, its plasma frequencies missed the measured ones by 13% in the median and were mostly too high, most of all in the magnets Fe and FeSn, at 1.7 and 2.6 times the measured."}, "notes": ["BoltzTraP2 interpolated the bands from 3915 irreducible k-points. The sums over the Fermi surface are at 300 K, without spin–orbit coupling. The plasma frequency is Drude's, unscreened. All electrons are taken to have one mean free path λ, which isn't calculated. Correlations that make electrons heavier are left out."], "structure": {"cell": {"a": 4.623, "c": 10.642}, "sites": [["La", "2g", 0, 0.5, 0.2386], ["Pd", "1a", 0, 0, 0], ["Pd", "2g", 0, 0.5, 0.628], ["Cu", "1b", 0.5, 0.5, 0], ["Sb", "1c", 0.5, 0.5, 0.5], ["Sb", "1d", 0, 0, 0.5], ["Sb", "2g", 0, 0.5, 0.8738]], "relaxed_in": "r²SCAN", "starting_structure": "a calculated one from the Alexandria database"}, "values": {"plasma_frequency_eV": 3.44, "rms_fermi_velocity_1e5_m_per_s": 5.35, "resistivity_times_mean_free_path_1e-16_ohm_m2": 24.1, "lowest_plasma_frequency_eV": 3.01, "highest_plasma_frequency_eV": 3.63, "resistivity_times_mean_free_path_along_best_axis_1e-16_ohm_m2": 21.8, "resistivity_times_mean_free_path_along_worst_axis_1e-16_ohm_m2": 30.6}, "ground_state": {"method": "r²SCAN", "program": "dft", "energy_above_hull_meV_per_atom": 20, "magnetic_order": "none"}, "notes_on_the_results": {"notes": ["The plasma frequency is 3.63 eV in the ab plane and 3.01 along c, with a root mean square of 3.44. On their own k-mesh, these sums have 0.36 states per eV and atom at the Fermi level.", "The resistivity times λ is 21.8 × 10⁻¹⁶ Ω m² in the ab plane and 30.6 along c, with a harmonic mean of 24.1."]}, "run_times": {"this_property": ["r²SCAN single point with band energies (10 atoms, 196 k-points, bands at 40 k-points): 35 s on 4 vCPUs (AMD EPYC).", "r²SCAN single point with band energies, 14 runs (10 atoms, 196 k-points): from 12 s (bands at 105 k-points) to 59 s (bands at 979 k-points) on 16 vCPUs, summing to 9.6 min.", "BoltzTraP2, band interpolation and Boltzmann transport, 5 runs (10 atoms, 6 bands): from 4 s (40 irreducible k-points) to 16 s (1,470 irreducible k-points) on 4 vCPUs (AMD EPYC), summing to 37 s.", "BoltzTraP2, band interpolation and Boltzmann transport (10 atoms, 6 bands, 3,915 irreducible k-points): 67 s on 32 vCPUs (Intel Xeon).", "Together these used 3.2 vCPU-hours."]}}